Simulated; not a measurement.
{"formula": "Sc3PdGa2AlGe2", "space_group": "Amm2", "property": "electric field gradients and quadrupole couplings", "method": {"name": "r²SCAN", "program": "our DFT code", "known_error": "In our tests on 74 crystals, 83 quadrupole couplings of various elements lay typically 10% from the measured ones, and within 25% four times in five, though small ones can be far off."}, "notes": ["The gradients are for atoms at rest. Vzz is the tensor's principal value of largest size. A coupling is the size of eQVzz/h, for the isotope's tabulated quadrupole moment Q (Stone, IAEA, INDC(NDS)-0833, 2021). A site's number counts its element's sites in the structure's order.", "The gradient at Pd is what is left of large parts that cancel. In our repeats of gradients over 0.3 × 10²¹ V/m² that passed our other checks, our DFT code's and VASP's sizes differed by over a quarter at 3 of 36 sites of Pd and 12 of 55 of Pt."], "values": {"sites": {"Sc1": {"Vzz_1e21_V_per_m2": -0.27, "asymmetry": 0.67, "isotope": "45Sc", "quadrupole_coupling_size_MHz": 1.41, "highest_NQR_line_MHz": 0.288}, "Sc2": {"Vzz_1e21_V_per_m2": -0.64, "asymmetry": 0.46, "isotope": "45Sc", "quadrupole_coupling_size_MHz": 3.39, "highest_NQR_line_MHz": 0.711}, "Pd": {"Vzz_1e21_V_per_m2": 0.63, "asymmetry": 0.05, "isotope": "105Pd", "quadrupole_coupling_size_MHz": 10.0, "highest_NQR_line_MHz": 3.0}, "Ga": {"Vzz_1e21_V_per_m2": -5.56, "asymmetry": 0.49, "isotope": "69Ga", "quadrupole_coupling_size_MHz": 23.0, "highest_NQR_line_MHz": 12.0}, "Al": {"Vzz_1e21_V_per_m2": -2.06, "asymmetry": 0.29, "Vzz_axis": "along a", "isotope": "27Al", "quadrupole_coupling_size_MHz": 7.3, "highest_NQR_line_MHz": 2.16}, "Ge": {"Vzz_1e21_V_per_m2": -8.51, "asymmetry": 0.35, "isotope": "73Ge", "quadrupole_coupling_size_MHz": 40.3, "highest_NQR_line_MHz": 6.65}}}, "structure": {"cell": {"a": 4.062, "b": 11.708, "c": 6.589}, "sites": [["Sc", "2a", 0, 0, 0], ["Sc", "4d", 0, 0.2097, 0.3768], ["Pd", "2a", 0, 0, 0.5796], ["Ga", "4e", 0.5, 0.1242, 0.6975], ["Al", "2b", 0.5, 0, 0.3467], ["Ge", "4e", 0.5, 0.1629, 0.0838]], "relaxed_in": "r²SCAN", "starting_structure": "a calculated one from the Open Quantum Materials Database"}, "ground_state": {"method": "r²SCAN", "program": "our DFT code", "energy_above_hull_meV_per_atom": 15, "magnetic_order": "none"}, "notes_on_the_results": {"notes": ["By Löwdin's projections, Al's p orbital along the axis of Vzz holds 0.95 electrons, and the two across it 0.71 each on average. These counts move charge from anions to cations, so they compare only between sites with like neighbours, and to about 0.03 electron. In our tests such counts followed large changes of a gradient, but not always those of about 10%.", "At Sc1, Sc2, Pd, Ga and Ge, a coarser mesh of k-points may change the gradient by up to a quarter, or by 0.04 × 10²¹ V/m² where it is small."]}, "run_times": {"this_property": ["Our DFT code, r²SCAN single point with electric field gradients, 2 runs (9 atoms): 17 s (1,152 k-points) and 33 s (2,560 k-points) on 16 vCPUs (AMD EPYC).", "Our DFT code, r²SCAN single point (9 atoms, 540 k-points): 44 s on 4 vCPUs (AMD EPYC).", "Together these used 16 vCPU-minutes."]}}